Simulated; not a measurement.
{"material": "amorphous Bi₃₅Al₁₉Te₄₆ oxide", "nominal_atomic_percent": {"Al": 6.96, "Bi": 12.82, "O": 63.37, "Te": 16.85}, "how_its_cells_were_made": "The learned potential PET-MAD-S 1.6 cooled 6 melts of about 101 atoms (starting temperature 3200 to 3900 K) at 71 to 85 K/ps, with its pressure corrected to DFT's, to 45% of their starting temperature, and then to 300 K in a few ps. VASP, in r²SCAN+rVV10 without spin, then relaxed each glass's atoms and volume at 0 K. Springs kept the hot anions from pairing. So fast a quench leaves more disorder than a real glass has, and the composition may really crystallise or unmix.", "cell": "Number 1 of 6. One cell's values scatter about the glass's.", "atoms_in_the_cell": {"Al": 7, "Bi": 13, "O": 64, "Te": 17}, "structure": {"method": "A learned potential's quench, last relaxed in r²SCAN+rVV10 by our DFT code.", "cubic_cell_side_angstrom": 11.68, "positions_angstrom": {"Al": [[2.16, 0.06, 0.64], [1.66, 9.29, 10.66], [2.93, 5.86, 1.7], [11.27, 11.59, 10.32], [0.09, 7.58, 1.52], [9.83, 0.13, 4.5], [7.16, 1.8, 5.51]], "Bi": [[3.17, 2.62, 9.73], [0.05, 2.17, 7.95], [4.27, 2.64, 1.43], [4.46, 8.9, 0.84], [1.73, 6.22, 10.41], [8.59, 6.99, 1.66], [5.8, 4.98, 3.93], [10.21, 8.34, 10.29], [8.56, 2.59, 1.64], [3.23, 2.79, 5.55], [3.21, 8.42, 7.62], [9.8, 5.15, 9.75], [10.28, 10.72, 1.41]], "O": [[7.12, 3.74, 9.42], [5.91, 7.76, 3.81], [5.66, 9.15, 10.58], [8.27, 4.1, 0.09], [2.39, 1.31, 8.04], [1.32, 2.08, 4.58], [6.07, 4.28, 1.53], [8.35, 5.6, 6.33], [9.31, 10.25, 3.85], [8.26, 0.1, 1.75], [11.05, 4.41, 6.4], [10.75, 3.77, 1.74], [3.64, 9.21, 2.98], [4.66, 1.13, 9.43], [1.11, 4.16, 8.31], [0.61, 8.72, 2.77], [3.36, 6.97, 0.4], [10.13, 8.43, 1.03], [4.75, 9.84, 5.47], [5.42, 11.2, 1.24], [6.92, 1.76, 0.31], [6.03, 10.93, 8.27], [2.75, 10.11, 0.12], [5.73, 0.87, 5.24], [4.96, 5.56, 5.9], [8.75, 7.06, 8.63], [11.51, 4.31, 10.91], [8.58, 1.22, 4.79], [2.96, 1.45, 11.62], [2.4, 8.1, 9.58], [8.63, 7.7, 3.88], [9.41, 9.59, 7.55], [4.94, 3.41, 11.05], [10.67, 7.34, 6.58], [2.93, 4.18, 1.26], [0.43, 6.48, 4.51], [2.2, 0.54, 2.35], [1.58, 8.79, 5.5], [7.54, 9.08, 1.85], [0.44, 10.1, 9.74], [3.83, 6.32, 3.15], [3.38, 6.11, 8.16], [9.55, 2.8, 8.5], [0.22, 1.69, 10.05], [9.23, 6.61, 11.19], [0.72, 8.0, 11.55], [9.62, 4.66, 3.93], [7.22, 3.51, 4.92], [10.57, 6.41, 2.32], [10.86, 11.52, 5.92], [4.39, 3.42, 3.84], [3.21, 0.34, 4.86], [2.05, 4.57, 5.61], [4.34, 3.55, 7.79], [9.99, 1.88, 0.2], [5.36, 8.14, 7.95], [1.16, 6.08, 1.79], [0.47, 11.59, 0.25], [11.44, 6.62, 9.47], [7.18, 2.04, 7.26], [11.04, 0.7, 3.29], [3.28, 10.38, 8.62], [9.78, 10.83, 11.02], [10.65, 0.11, 8.54]], "Te": [[0.04, 8.35, 4.59], [9.14, 4.02, 5.63], [7.63, 9.27, 3.74], [11.11, 10.35, 7.4], [8.85, 7.52, 6.81], [11.58, 4.97, 3.13], [0.01, 2.74, 0.26], [4.79, 11.25, 4.23], [1.22, 0.31, 3.95], [0.93, 5.41, 6.84], [7.88, 2.06, 8.97], [5.04, 5.28, 7.75], [6.45, 4.56, 11.31], [6.99, 11.54, 0.33], [4.15, 0.19, 7.88], [4.1, 7.93, 4.29], [6.51, 9.25, 8.94]]}}, "density": {"method": "The volume that VASP's r²SCAN+rVV10 gave after the learned potential's quench.", "known_error": "It was 4% from the measured density (root mean square) in 45 oxide glasses and dense films.", "g_per_cm3": 6.36}, "thermal_conductivity": {"method": "Calculated by the harmonic theory of Allen and Feldman, in r²SCAN+rVV10 without spin, by our plane-wave PAW DFT code. That relaxed the cell's atoms again at its volume, to 0.003 eV/Å, and found its force constants by perturbation theory, at 500 eV and Γ. They were interpolated to 4×4×4 wavevectors, with the long-ranged forces of the Born charges. A mode's diffusivity sums its couplings to the others by the heat flux, and we gave that sum's delta function a Gaussian's standard deviation of 0.9 meV, which is four spacings of the lower half of the modes. The modes have Bose–Einstein statistics, and the structure is frozen at every temperature. Anharmonicity, the long free paths of sound waves, any electrons' heat and a film's interfaces are left out.", "known_error": "It usually reads low, and it failed its check on films. For about 55 bulk oxide glasses at room temperature, it gave a median 0.8 of the measured value, and 0.65 to 1.1 for eight in ten. About a quarter of those were measured as diffusivities, which we multiplied by our own heat capacities. For 19 oxide and nitride films the median was 0.8 too, but that range was 0.5 to 1.6, and it predicted the changes between one laboratory's films no better than assuming none. In–Zn and In–Ga–Zn oxides read 0.45 to 0.75, and no oxide of Hf or Zr could be checked. Other temperatures are nearly unchecked, and the cold values can be much lower still, as Si₃N₄'s was at 100 K.", "at_300_k_w_per_m_k": 0.504, "along_x_y_and_z_at_300_k_w_per_m_k": [0.472, 0.543, 0.496], "by_temperature_w_per_m_k": {"100 K": 0.294, "150 K": 0.377, "200 K": 0.434, "250 K": 0.475, "300 K": 0.504, "400 K": 0.54, "500 K": 0.561, "600 K": 0.573}}, "dielectric_response": {"method": "Perturbation theory in r²SCAN+rVV10 by our DFT code, on a shifted 2×2×2 mesh, with the ions' part from the harmonic modes at Γ. One soft mode can dominate that part in a cell.", "known_error": "These weren't themselves checked against measurements. In 356 oxide cells both constants were a median 2% above those of a method in VASP, whose static constant erred by about 25% against measured oxides. That one was 1.6 to 1.8 times too high for five of nine films with much La or Zr, and only 0.4 to 0.6 of the four highest measured constants, those of Nb₂O₅, SrTa₂O₆, LaLuO₃ and a bismuth borate.", "electronic_dielectric_constant": 4.47, "static_dielectric_constant": 23.4, "mean_born_charges_e": {"Al": 2.98, "Bi": 4.27, "O": -2.24, "Te": 3.92}}, "run_times": ["r²SCAN+rVV10 relaxation, perturbation theory with a field and Allen–Feldman sums in our DFT code (101 atoms): 775 s on 16 vCPUs (AMD EPYC)."]}